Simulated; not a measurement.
{"formula": "Sr2MgNpO6", "space_group": "P2_1/c", "property": "Bader charges", "method": {"name": "r²SCAN+U (U = 1 eV on Np), with Bader's analysis of the density", "program": "our DFT code", "known_error": "In our tests on over 100 crystals, our DFT code's and VASP's mean charges of an element differed by 0.01 e in the median, and by about 0.3 e at most, in perchlorates, where our DFT code's match a calculation with all the electrons."}, "notes": ["A Bader charge is not an oxidation state: in a salt it's usually smaller, and in an alloy it also counts how the atoms share the space.", "Our own script averages the atoms' charges, and gives any maximum of the density on a bond between two like atoms of a non-metal or metalloid to those atoms.", "The values leave out spin–orbit coupling.", "The remaining notes are on the crystal's structure and ground state.", "The ground state's moments on neptunium are the spins alone, without the orbital moments that spin–orbit coupling brings. The real moments on neptunium, and their order, may be quite different, or they may vanish.", "With spin–orbit coupling a gap in r²SCAN+U is usually too narrow, so it needn't be nearer the real one than the gap without.", "r²SCAN+U can choose the wrong magnetic order, or give one to a crystal that really has none."], "caution": "The crystal's structure or ground state is in some doubt; see the notes after the results.", "structure": {"cell": {"a": 5.771, "b": 5.79, "c": 9.976, "beta": 125.24}, "sites": [["Sr", "4e", 0.2426, 0.0305, 0.7489], ["Mg", "2a", 0, 0, 0], ["Np", "2d", 0.5, 0, 0.5], ["O", "4e", 0.1823, 0.2133, 0.4639], ["O", "4e", 0.2488, 0.7184, 0.4618], ["O", "4e", 0.3234, 0.016, 0.2524]], "relaxed_in": "r²SCAN+U (U = 1 eV on Np)", "starting_structure": "a calculated one from the Alexandria database"}, "values": {"mean_charges_e": {"Sr": 1.63, "Mg": 1.76, "Np": 2.75, "O": -1.29}, "mean_basin_volumes_Å3": {"Sr": 16.4, "Mg": 4.7, "Np": 13.5, "O": 14.2}}, "ground_state": {"method": "r²SCAN+U", "program": "our DFT code", "energy_above_hull_meV_per_atom": 0, "magnetic_order": "antiferromagnetic", "kind_of_order_is_decided_in_this_method": false}, "notes_on_the_results": {"notes": ["The remaining notes are on the crystal's structure and ground state.", "The magnetic order is undecided, since the lowest states are too close to rank with confidence.", "The gap depends on the order: in r²SCAN+U and on the same k-points, another state, with a net moment of 1.0 μB per formula unit, has a gap that is 0.05 eV narrower."]}, "run_times": {"this_property": ["Our DFT code, r²SCAN+U single point with Bader charges (20 atoms, 150 k-points, spin-polarised): 54 s on 16 vCPUs (Intel Xeon)."]}}